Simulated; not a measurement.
{"formula": "Pb2SbBr", "space_group": "R-3m", "property": "orbital make-up of the electronic states", "method": {"name": "r²SCAN+rVV10, with Löwdin's projections of the states", "program": "our DFT code", "known_error": "In our tests on 61 crystals, our DFT code and VASP agreed within 0.05 eV on a centre and 1 point on a share nine times in ten, but another choice of orbitals often changes a share by 10 to 60% of itself, and typically moves a centre by 0.1 eV, or by 0.3 for an early metal's d and 0.7 for a metal's p."}, "notes": ["Our DFT code projects the states on free atoms' orbitals, made orthogonal by Löwdin's method, and our own script averages over energy, so counts and shares are approximate.", "A shell's centre is the mean energy of the middle 80% of its filled states, over all its element's atoms, and its marks are the means around their 10% and 90% points. Its count includes its share of the bonds, so a formally empty shell has one too.", "Energies are from the Fermi level, and states are counted down to −17 eV. A shell may have gaps between its marks, so its centre is a mean and needn't be a level. Weight in a distant band can pull a mark far out, and the centre too.", "Densities of states are of both spins, and are converged to about 5%, except beside narrow peaks and in dips. Those at the Fermi level are averaged over about 0.1 eV, so beside a steep edge they take in its tail.", "The rest of the states lies in shells that aren't named, such as most elements' outer s, or in no orbital, as between the atoms.", "These states are calculated without spin–orbit coupling, which would split Br 4p, Pb 6p and Sb 5p."], "caution": "The crystal's structure or ground state is in some doubt; see the notes after the results.", "values": {"filled_shells": {"Pb 6s": {"electrons_per_atom": 1.9, "centre_eV": -8.6, "lower_mark_eV": -10.9, "upper_mark_eV": -3.4}, "Pb 6p": {"electrons_per_atom": 1.8, "centre_eV": null, "lower_mark_eV": null, "upper_mark_eV": -1.5}, "Sb 5s": {"electrons_per_atom": 1.6, "centre_eV": -9.49, "lower_mark_eV": -11.6, "upper_mark_eV": -6.7}, "Sb 5p": {"electrons_per_atom": 3.6, "centre_eV": -2.75, "lower_mark_eV": null, "upper_mark_eV": -1.3}, "Br 4p": {"electrons_per_atom": 5.4, "centre_eV": -4.23, "lower_mark_eV": -5.4, "upper_mark_eV": -2.6}}, "states_at_the_fermi_level_per_eV_per_atom": 0.002, "mean_states_per_eV_per_atom_in_ranges_from_the_fermi_level": {"−1.5 to 0 eV": 0.17, "−0.3 to 0 eV": 0.003, "0 to 0.3 eV": 0.021, "0 to 1.5 eV": 0.54}, "shares_at_the_fermi_level_percent": {"Pb 6p": 56, "Sb 5p": 17, "Sb 5s": 14, "Pb 6s": 5, "Br 4p": 1, "the rest": 7}, "states_at_the_fermi_level_per_eV_per_atom_of_its_element": {"Pb 6s": 0.0, "Pb 6p": 0.002, "Sb 5s": 0.001, "Sb 5p": 0.001, "Br 4p": 0.0}}, "structure": {"cell": {"a": 4.554, "c": 22.083}, "sites": [["Pb", "6c", 0, 0, 0.2577], ["Sb", "3a", 0, 0, 0], ["Br", "3b", 0, 0, 0.5]], "relaxed_in": "r²SCAN+rVV10", "starting_structure": "a calculated one from the Alexandria database"}, "ground_state": {"method": "r²SCAN+rVV10", "program": "our DFT code", "energy_above_hull_meV_per_atom": 0, "magnetic_order": "none"}, "notes_on_the_results": {"notes": ["Part of Pb 6p lies far down, among the s bands, which pull its lower mark down to −10.1 eV, and can pull its centre too, which comes out at −3.85 eV, so neither is given as a value.", "Part of Sb 5p lies far down, among the s bands, which pull its lower mark down to −7.7 eV, so that isn't given as a value.", "Within 1.5 eV of the Fermi level the density of states, per eV and atom and averaged over about 0.1 eV, is highest (1.25) at the upper end of that range. Unaveraged, it is under 0.002, as in a gap or a very light band, from about −0.17 to +0.13 eV.", "The remaining notes are on the crystal's structure and ground state.", "The ground state's bands, in r²SCAN+rVV10, touch or overlap only slightly, and that functional can close a real gap.", "Spin–orbit coupling takes the ground state's density of states at the Fermi level from 0.00 to 0.03 per eV per atom."]}, "run_times": {"this_property": ["Our DFT code, r²SCAN+rVV10 single point with density of states (4 atoms, 9×9×9 k-mesh, 17×17×17 k-mesh for the density of states): 14 s on 16 vCPUs (Intel Xeon)."]}}